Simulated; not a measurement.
{"formula": "AcScWO6", "space_group": "P-31c", "property": "relaxed structure and formation energy", "method": {"name": "r²SCAN", "program": "dft", "known_error": "On oxides and halides in our tests, it missed measured formation enthalpies by 0.07 eV per atom and volumes by 1% on average."}, "notes": ["A learned potential took the relaxation's first steps, and DFT finished it. No distortion of lower symmetry was looked for, except any that an order of spins or orbitals brings, so the crystal may be unstable against one.", "The values with spin–orbit coupling rest on a further run, with no atom moved. All the others leave it out.", "The hull is built from a list of measured and predicted phases of these elements, in the same method. Most of those were relaxed by a learned potential and then loosely by DFT, which in a few left the potential's cell as it was.", "In our tests the cohesive energies of 22 transition metals missed by 0.4 eV per atom on average, and a compound carries its elements' errors in proportion.", "Our list of phases has no other structure of this formula, so none was compared.", "Actinium has no stable isotope, so this crystal is radioactive.", "In a wide-gap oxide of Ti, V, Nb, Ta, Mo or W, the gap in r²SCAN is typically 0 to 15% below the measured edge of absorption, by our tests.", "With spin–orbit coupling a gap in r²SCAN is usually too narrow, so it needn't be nearer the real one than the gap without."], "values": {"formation_energy_eV_per_atom": -3.252, "energy_above_hull_meV_per_atom": 34, "cohesive_energy_eV_per_atom": 6.87, "band_gap_eV": 3.79, "gap_is_direct": true, "least_direct_gap_eV": 3.79, "density_g_per_cm3": 7.01, "volume_Å3_per_atom": 14.52, "magnetic_order": "none", "formation_energy_with_spin_orbit_eV_per_atom": -3.244, "band_gap_with_spin_orbit_eV": 3.64, "least_direct_gap_with_spin_orbit_eV": 3.64, "dimensions_of_bonding": 3, "is_polar": false, "nearest_neighbours_Å": {"W–O": 1.92, "Sc–O": 2.09, "Ac–O": 2.54}, "neighbours": {"Sc": "6 O at 2.09 Å [ScO₆ octahedron, angles 76 to 96°]", "Ac": "6 O at 2.54 Å [AcO₆ octahedron, angles 87 to 93°]", "W": "6 O at 1.92 Å [WO₆ octahedron, angles 83 to 96°]", "O": "1 W at 1.92 Å, 1 Sc at 2.09 Å (W–O–Sc 100°) and 1 Ac at 2.54 Å"}, "shortest_distances_of_other_pairs_Å": {"Sc–W": 3.09}, "lowest_mixture_of_other_formulas": [{"formula": "Ac2W2O9", "space_group": "P-1", "share_of_atoms": 0.722, "formation_energy_eV_per_atom": -3.066, "structure_is_by_analogy": true}, {"formula": "Sc2O3", "space_group": "Ia-3", "share_of_atoms": 0.278, "formation_energy_eV_per_atom": -3.857, "structure_is_from": "the Materials Project"}], "energy_above_that_mixture_meV_per_atom": 34}, "structure": {"cell": {"a": 5.343, "c": 10.571}, "sites": [["Sc", "2c", "1/3", "2/3", 0.25], ["Ac", "2b", 0, 0, 0], ["W", "2d", "2/3", "1/3", 0.25], ["O", "12i", 0.0234, 0.3877, 0.6464]], "relaxed_in": "r²SCAN", "before_relaxation": {"source": "a calculated one from the Alexandria database", "space_group": "P-31c", "cell": {"a": 5.408, "c": 10.631}, "sites": [["Sc", "2c", "1/3", "2/3", 0.25], ["Ac", "2b", 0, 0, 0], ["W", "2d", "2/3", "1/3", 0.25], ["O", "12i", 0.0216, 0.3833, 0.6459]]}}, "notes_on_the_results": {"notes": ["Through its 6 O, Sc shares edges with 3 W, and corners with 6 Ac. Through its 6 O, Ac shares corners with 6 Sc and 6 W. Through its 6 O, W shares edges with 3 Sc, and corners with 6 Ac.", "The formation energy is relative to hcp Sc (ferromagnetic in r²SCAN, unlike the real metal; the moments lower that metal by about 40 meV per Sc atom), fcc Ac, bcc W and O₂ molecules.", "No moments survive from a start with parallel spins.", "The band gap is direct, at Γ."]}, "run_times": {"relaxation_and_ground_state": ["The learned potential PET-MAD, first guess at the structure, which DFT may not use (18 atoms): 15 s on 4 vCPUs (AMD EPYC).", "r²SCAN single point, 3 runs (18 atoms): from 13 s (32 k-points) to 48 s (48 k-points, spin-polarised) on 4 vCPUs (Intel Xeon), summing to 93 s.", "r²SCAN relaxation (18 atoms, 48 k-points, 6 steps): 60 s on 4 vCPUs (Intel Xeon).", "r²SCAN single point with band energies, 2 runs (18 atoms, 48 k-points): 16 s (bands at 3 k-points) and 24 s (bands at 35 k-points) on 4 vCPUs (Intel Xeon).", "r²SCAN+SOC single point with band energies, 2 runs (18 atoms, 32 k-points): 25 s (bands at 7 k-points) and 1.7 min (with a search for the band edges over many further k-points) on 16 vCPUs (AMD EPYC).", "Together these used 47 vCPU-minutes."]}}